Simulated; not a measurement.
{"formula": "K2Sc2P2O", "space_group": "I4/mmm", "property": "electric field gradients and quadrupole couplings", "method": {"name": "r²SCAN", "program": "dft", "known_error": "In our tests on 74 crystals, 83 quadrupole couplings of various elements lay typically 10% from the measured ones, and within 25% four times in five, though small ones can be far off."}, "notes": ["The gradients are for atoms at rest. Vzz is the tensor's principal value of largest size. A coupling is the size of eQVzz/h, for the isotope's tabulated quadrupole moment Q (Stone, IAEA, INDC(NDS)-0833, 2021)."], "caution": "The crystal's structure or ground state is in some doubt; see the notes after the results.", "values": {"sites": {"K": {"Vzz_1e21_V_per_m2": 0.135, "asymmetry": 0.0, "isotope": "39K", "quadrupole_coupling_size_MHz": 0.197, "highest_NQR_line_MHz": 0.099}, "Sc": {"Vzz_1e21_V_per_m2": 2.9, "asymmetry": 0.78, "Vzz_axis": "along c", "isotope": "45Sc", "quadrupole_coupling_size_MHz": 15.5, "highest_NQR_line_MHz": 3.09}, "P": {"Vzz_1e21_V_per_m2": -0.45, "asymmetry": 0.0}, "O": {"Vzz_1e21_V_per_m2": -1.51, "asymmetry": 0.0, "isotope": "17O", "quadrupole_coupling_size_MHz": 0.936, "highest_NQR_line_MHz": 0.281}}}, "structure": {"cell": {"a": 4.309, "c": 16.529}, "sites": [["K", "4e", 0, 0, 0.1803], ["Sc", "4c", 0, 0.5, 0], ["P", "4e", 0, 0, 0.3957], ["O", "2a", 0, 0, 0]], "relaxed_in": "r²SCAN", "starting_structure": "a calculated one from the Alexandria database"}, "ground_state": {"method": "r²SCAN", "program": "dft", "energy_above_hull_meV_per_atom": 6, "magnetic_order": "none"}, "notes_on_the_results": {"notes": ["The remaining notes are on the crystal's structure and ground state.", "In r²SCAN, a gap as narrow as this crystal's is often half the real one, or less."]}, "run_times": {"this_property": ["r²SCAN single point with electric field gradients (7 atoms, 243 k-points): 5 s on 4 vCPUs (Intel Xeon)."]}}